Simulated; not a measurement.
{"material": "amorphous SiO₂/largely crystalline HfO₂ with an oxide layer of 75% Y and 25% B", "family": "dipole layers between amorphous silica and largely crystalline hafnia", "design": {"dopant": "Y", "codopant": "B", "share": 25}, "added_cations_1e14_per_cm2": {"B": 1.81, "Y": 5.44}, "method": "Learned potentials made this structure. NEP89 quenched the two films, and PET-MAD relaxed them, and then, with every mass set to 25 u, melted the middle of the stack at 5000 K, held it at 3200 K for 4.5 ps, cooled it to 1400 K in 9 ps and then to 100 K, and relaxed it. r²SCAN at 500 eV (PAW, Γ point, dipole correction) then relaxed it for up to 12 steps, towards 0.12 eV/Å. Atoms tagged 0 stayed where the potentials put them, and those tagged 2 moved as one body. The undoped stacks' and crystalline oxides' values were calculated beforehand in the DFT code, with the same PAW files. A threshold shift is the vacuum step of a blank, which is the same stack with a layer of HfO₂, less this stack's.", "check_against_measurements": "This method missed its check: for six elements, differences between mean shifts were 0.32 V off, where 0.25 was allowed and predicting no change gives 0.44. That supports a large change's direction, and not its size. The other quantities are unchecked. No measured shift was compared for B. Measured with Y alone, in other stacks: −0.14 V for 0.1 nm of its oxide, and −0.22 V for 0.7 nm (Zheng et al., IEEE Transactions on Electron Devices, 2022).", "limits": "There is no silicon channel, gate metal or fixed charge, and the layer was put at the interface by hand. The potentials have no explicit long-range electrostatics. PET-MAD's energies favour large dipoles more than r²SCAN's do, so it probably exaggerates differences between layers. The slab's free faces can set its gap. The melt's height is fixed by an assumed volume for each oxide, which the added thickness mostly repeats.", "note": "This is one small glass. Its step scatters from glass to glass by 0.6 to 1.2 V, depending on the layer, so only the mean of many is a prediction. A state's shares are as the DFT code divides it among the atoms, and another division would give other shares.", "zero_of_the_shifts": "The blank only adds HfO₂ to HfO₂, which should shift nothing, yet its vacuum step lies 0.26 ± 0.05 V from that of the stack with no layer, for an unknown cause. So the zero of these shifts is unsure by about that much, and those from the blank were mostly more negative than the measured ones.", "threshold_shift_of_all_cells_V": {"mean": -0.289, "standard_error": 0.069, "cells": 127, "mean_from_the_stack_with_no_layer": -0.021}, "r2SCAN": {"vacuum_step_hafnia_less_silica_eV": -1.255, "slab_gap_eV": 3.745, "highest_filled_state_shares": {"O": 0.95, "Si": 0.0, "Hf": 0.04, "Y": 0.01, "B": 0.0}, "lowest_empty_state_shares": {"O": 0.39, "Si": 0.0, "Hf": 0.61, "Y": 0.0, "B": 0.0}, "threshold_shift_V": -0.521, "largest_force_left_eV_per_angstrom": 0.108, "dopants": {"B": {"effective_coordination_number": 2.99, "oxygen_bond_angstrom": 1.373, "share_of_its_oxygens_on_Si": 0.0, "share_of_its_oxygens_on_Hf": 1.0}, "Y": {"effective_coordination_number": 5.1, "oxygen_bond_angstrom": 2.243, "share_of_its_oxygens_on_Si": 0.6, "share_of_its_oxygens_on_Hf": 0.56}}, "Si_O_Si_bridges": 40, "oxygens_on_one_Si": 16, "O_O_bonds": 0}, "structure_from_the_learned_potentials": {"cell_angstrom": [10.5, 10.5, 30.0], "elements": "O O Si O Si Si Si O O O O Si O O O O O O O Si O Si O Si O Si Si O O Si O Si O O O O O Si O O Si O Si Si O O Si O O O O Si Si O O O Si O Si O O O O O O O O Si O Si Si O O O O O Hf O O Hf Hf Hf O O Hf O O O O O Hf O O Hf Hf Hf Hf O O O O O Hf O Hf O O O Hf O O O O O O O Hf Hf Hf Hf Hf O Hf Hf O O O O O O Hf O O Hf O O O Hf O O Hf O O O O O O O O O O Y O O B Y B Y Y Y O Y O O", "tags": "10101110010010010110101010010010010000111011101000000100111001110110001011212111111121122221121212111121122121122222111111212111111121111221111111111111111111111111", "positions_angstrom": [[3.42, 1.21, 10.256], [4.858, 1.587, 7.933], [5.126, 7.005, 9.793], [4.294, 5.002, 7.011], [4.627, 2.589, 13.298], [5.798, 8.258, 16.303], [2.027, 8.191, 12.288], [9.667, 4.363, 6.415], [8.791, 8.791, 8.559], [3.588, 3.109, 14.425], [9.619, 6.216, 8.079], [8.195, 3.984, 7.036], [4.806, 6.121, 11.154], [8.882, 0.385, 5.464], [7.023, 5.058, 6.68], [8.942, 5.231, 14.991], [2.601, 3.229, 6.2], [6.046, 5.378, 13.313], [7.935, 2.409, 10.874], [2.325, 1.642, 6.3], [0.756, 4.677, 13.512], [7.65, 1.052, 6.31], [6.478, 7.13, 15.37], [9.894, 7.629, 8.815], [2.869, 9.487, 11.744], [5.708, 5.776, 7.268], [1.197, 8.036, 6.539], [9.647, 6.466, 12.722], [0.794, 8.129, 8.137], [0.125, 5.529, 6.985], [6.022, 8.248, 10.31], [8.999, 10.402, 8.564], [2.305, 1.253, 7.903], [1.967, 6.88, 11.382], [0.942, 1.291, 5.558], [7.701, 0.554, 7.862], [5.988, 5.991, 8.856], [3.509, 1.893, 8.81], [6.891, 0.086, 11.164], [5.878, 8.878, 12.909], [5.729, 4.866, 11.809], [0.524, 9.231, 5.687], [6.712, 9.032, 11.566], [2.977, 0.65, 11.742], [4.7, 3.606, 11.965], [8.339, 3.732, 8.633], [10.18, 5.713, 14.077], [3.242, 3.494, 8.82], [4.696, 9.592, 7.376], [5.389, 7.23, 6.606], [7.774, 2.646, 6.257], [4.857, 0.524, 6.675], [4.173, 8.086, 7.284], [9.772, 4.329, 10.695], [3.883, 7.493, 8.778], [3.593, 0.827, 5.691], [8.313, 3.851, 10.269], [1.599, 1.25, 12.279], [9.679, 7.836, 11.887], [1.544, 5.079, 7.645], [6.196, 0.616, 5.777], [8.863, 0.788, 12.782], [7.07, 4.725, 10.917], [10.04, 7.377, 10.382], [0.556, 6.672, 5.919], [9.283, 0.338, 10.095], [2.935, 5.512, 15.992], [10.387, 0.167, 6.044], [2.803, 8.039, 6.423], [2.924, 4.26, 7.415], [8.297, 0.912, 11.269], [10.269, 0.291, 7.654], [5.046, 2.67, 21.148], [8.478, 0.968, 21.774], [6.107, 4.506, 22.712], [7.594, 5.459, 17.759], [1.832, 6.252, 23.689], [5.07, 6.267, 21.037], [6.552, 9.727, 16.074], [1.923, 6.506, 19.408], [5.878, 6.024, 18.681], [2.085, 9.785, 19.719], [3.481, 2.942, 17.882], [0.637, 8.359, 19.987], [9.517, 1.003, 23.467], [7.874, 9.697, 20.04], [7.683, 2.703, 20.08], [6.106, 1.005, 22.719], [8.303, 2.753, 23.813], [3.162, 8.004, 23.65], [6.995, 6.258, 22.094], [9.59, 4.052, 17.603], [6.052, 0.844, 18.377], [1.832, 9.749, 23.692], [4.107, 7.992, 21.807], [6.996, 2.754, 22.094], [1.762, 2.642, 19.487], [8.301, 6.248, 23.809], [7.525, 6.356, 20.072], [3.193, 8.038, 19.925], [8.911, 0.86, 18.076], [8.494, 7.991, 21.769], [9.519, 4.504, 23.454], [1.066, 2.266, 17.677], [9.685, 2.218, 16.587], [3.158, 1.001, 23.64], [0.081, 2.746, 22.751], [8.803, 8.249, 17.948], [6.996, 9.755, 22.097], [8.502, 4.556, 21.69], [2.439, 4.549, 19.981], [8.301, 9.749, 23.82], [0.08, 6.251, 22.753], [0.08, 9.749, 22.762], [6.105, 8.005, 22.721], [0.792, 4.499, 24.527], [3.894, 4.532, 21.713], [4.099, 0.962, 21.881], [2.476, 2.694, 16.045], [8.695, 4.484, 19.424], [4.998, 2.344, 19.015], [7.835, 2.642, 15.891], [9.518, 8.004, 23.463], [9.198, 7.841, 19.837], [3.16, 4.505, 23.639], [4.213, 8.146, 15.846], [5.193, 5.164, 16.758], [2.652, 9.794, 21.811], [9.312, 0.503, 15.45], [3.709, 6.122, 18.219], [7.388, 9.915, 18.037], [5.104, 9.752, 21.234], [0.792, 1.004, 24.536], [9.301, 1.358, 19.962], [1.509, 9.475, 15.557], [0.67, 2.366, 15.166], [2.653, 6.29, 21.827], [1.831, 2.75, 23.687], [0.791, 7.998, 24.534], [5.652, 4.196, 19.284], [2.155, 7.49, 15.794], [1.265, 6.98, 17.569], [2.302, 9.843, 17.759], [2.631, 2.737, 21.827], [6.024, 8.106, 17.927], [2.676, 7.697, 13.713], [0.366, 6.804, 15.098], [3.359, 1.149, 19.857], [8.244, 8.521, 11.881], [6.098, 2.56, 13.965], [10.125, 6.025, 19.428], [0.357, 0.474, 13.918], [4.205, 1.12, 12.722], [0.421, 8.762, 12.505], [2.249, 10.233, 16.454], [7.375, 0.864, 14.616], [3.894, 5.536, 16.964], [4.927, 7.227, 13.768], [6.864, 4.551, 15.342], [9.609, 6.253, 16.982], [2.921, 0.809, 15.961], [1.103, 4.913, 11.479], [10.272, 3.124, 19.936], [0.743, 0.777, 20.097]]}, "structure_after_r2SCAN": {"cell_angstrom": [10.5, 10.5, 30.0], "elements": "O O Si O Si Si Si O O O O Si O O O O O O O Si O Si O Si O Si Si O O Si O Si O O O O O Si O O Si O Si Si O O Si O O O O Si Si O O O Si O Si O O O O O O O O Si O Si Si O O O O O Hf O O Hf Hf Hf O O Hf O O O O O Hf O O Hf Hf Hf Hf O O O O O Hf O Hf O O O Hf O O O O O O O Hf Hf Hf Hf Hf O Hf Hf O O O O O O Hf O O Hf O O O Hf O O Hf O O O O O O O O O O Y O O B Y B Y Y Y O Y O O", "tags": "10101110010010010110101010010010010000111011101000000100111001110110001011212111111121122221121212111121122121122222111111212111111121111221111111111111111111111111", "positions_angstrom": [[3.456, 1.214, 10.241], [4.858, 1.587, 7.933], [5.148, 7.04, 9.772], [4.294, 5.002, 7.011], [4.65, 2.647, 13.205], [5.838, 8.344, 16.185], [2.043, 8.215, 12.201], [9.667, 4.363, 6.415], [8.791, 8.791, 8.559], [3.568, 3.231, 14.253], [9.619, 6.216, 8.079], [8.195, 3.984, 7.036], [4.867, 6.182, 11.155], [8.882, 0.385, 5.464], [7.023, 5.058, 6.68], [9.05, 5.223, 14.921], [2.601, 3.229, 6.2], [6.078, 5.394, 13.278], [7.988, 2.49, 10.906], [2.325, 1.642, 6.3], [0.822, 4.825, 13.347], [7.65, 1.052, 6.31], [6.528, 7.222, 15.254], [9.894, 7.629, 8.815], [2.89, 9.514, 11.686], [5.708, 5.776, 7.268], [1.197, 8.036, 6.539], [9.519, 6.572, 12.73], [0.794, 8.129, 8.137], [0.125, 5.529, 6.985], [6.042, 8.308, 10.212], [8.999, 10.402, 8.564], [2.305, 1.253, 7.903], [2.0, 6.923, 11.271], [0.942, 1.291, 5.558], [7.701, 0.554, 7.862], [5.988, 5.991, 8.856], [3.509, 1.893, 8.81], [6.865, 0.17, 11.092], [5.866, 8.913, 12.806], [5.798, 4.907, 11.764], [0.524, 9.231, 5.687], [6.707, 9.105, 11.476], [2.996, 0.667, 11.717], [4.794, 3.624, 11.848], [8.339, 3.732, 8.633], [10.224, 5.795, 13.974], [3.242, 3.494, 8.82], [4.696, 9.592, 7.376], [5.389, 7.23, 6.606], [7.774, 2.646, 6.257], [4.857, 0.524, 6.675], [4.173, 8.086, 7.284], [9.841, 4.388, 10.637], [3.883, 7.493, 8.778], [3.593, 0.827, 5.691], [8.37, 3.91, 10.257], [1.609, 1.271, 12.208], [9.657, 7.889, 11.843], [1.544, 5.079, 7.645], [6.196, 0.616, 5.777], [8.857, 0.803, 12.73], [7.152, 4.819, 10.891], [10.042, 7.357, 10.372], [0.556, 6.672, 5.919], [9.285, 0.384, 10.074], [2.972, 5.61, 15.852], [10.387, 0.167, 6.044], [2.803, 8.039, 6.423], [2.924, 4.26, 7.415], [8.286, 0.964, 11.228], [10.269, 0.291, 7.654], [5.114, 2.741, 20.977], [8.54, 1.027, 21.613], [6.17, 4.576, 22.542], [7.639, 5.538, 17.589], [1.896, 6.322, 23.519], [5.128, 6.338, 20.874], [6.591, 9.803, 15.954], [1.988, 6.58, 19.272], [5.933, 6.104, 18.523], [2.164, 9.857, 19.536], [3.546, 3.035, 17.71], [0.703, 8.445, 19.825], [9.581, 1.074, 23.297], [7.917, 9.76, 19.88], [7.758, 2.776, 19.938], [6.169, 1.076, 22.549], [8.367, 2.824, 23.643], [3.225, 8.074, 23.48], [7.058, 6.328, 21.924], [9.635, 4.11, 17.486], [6.146, 0.947, 18.209], [1.896, 9.82, 23.522], [4.172, 8.07, 21.643], [7.059, 2.825, 21.924], [1.825, 2.718, 19.329], [8.365, 6.318, 23.639], [7.579, 6.439, 19.908], [3.262, 8.12, 19.76], [8.986, 0.951, 17.96], [8.558, 8.063, 21.602], [9.583, 4.574, 23.284], [1.119, 2.364, 17.523], [9.725, 2.286, 16.448], [3.221, 1.072, 23.47], [0.144, 2.816, 22.58], [8.874, 8.333, 17.79], [7.059, 9.826, 21.927], [8.561, 4.639, 21.528], [2.505, 4.615, 19.829], [8.364, 9.82, 23.65], [0.143, 6.322, 22.583], [0.143, 9.82, 22.592], [6.168, 8.076, 22.551], [0.856, 4.569, 24.356], [3.962, 4.601, 21.549], [4.162, 1.034, 21.718], [2.496, 2.786, 15.889], [8.752, 4.557, 19.27], [5.058, 2.422, 18.839], [7.872, 2.696, 15.79], [9.581, 8.074, 23.292], [9.266, 7.922, 19.676], [3.223, 4.576, 23.468], [4.254, 8.235, 15.732], [5.227, 5.238, 16.605], [2.717, 9.868, 21.642], [9.32, 0.54, 15.379], [3.755, 6.192, 18.079], [7.481, 10.005, 17.878], [5.169, 9.824, 21.069], [0.856, 1.074, 24.366], [9.388, 1.442, 19.827], [1.572, 9.593, 15.371], [0.69, 2.419, 15.018], [2.71, 6.362, 21.658], [1.895, 2.821, 23.517], [0.854, 8.068, 24.364], [5.728, 4.268, 19.118], [2.195, 7.599, 15.69], [1.31, 7.055, 17.449], [2.377, 9.876, 17.566], [2.7, 2.803, 21.661], [6.068, 8.182, 17.804], [2.703, 7.717, 13.614], [0.407, 6.897, 14.987], [3.434, 1.214, 19.683], [8.255, 8.638, 11.767], [6.09, 2.615, 13.923], [10.172, 6.102, 19.288], [0.356, 0.502, 13.823], [4.215, 1.16, 12.689], [0.44, 8.783, 12.426], [2.327, 10.329, 16.277], [7.381, 0.931, 14.524], [3.934, 5.614, 16.82], [4.95, 7.252, 13.682], [6.937, 4.617, 15.274], [9.667, 6.327, 16.853], [3.004, 0.916, 15.823], [1.215, 4.931, 11.326], [10.347, 3.207, 19.803], [0.824, 0.852, 19.929]]}, "run_times": ["melt and quench of 2 cells with the learned potential PET-MAD, 64 runs (164 atoms): 1,966 to 5,581 s each on 4 vCPUs (AMD EPYC, Intel Xeon).", "r²SCAN relaxation, 127 runs (164 atoms): 121 to 955 s each on 16 vCPUs (AMD EPYC, Intel Xeon).", "HSE06 single point, 4 runs (164 atoms): 541 to 671 s each on 16 vCPUs (AMD EPYC)."]}